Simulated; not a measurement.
{"formula": "Nd3S2Cl5", "space_group": "P2_1/c", "property": "Bader charges", "method": {"name": "r²SCAN+rVV10, with Bader's analysis of the density", "program": "our DFT code", "known_error": "In our tests on ten compounds of lanthanides with 4f in the core, our DFT code's charge on the lanthanide was 0.03 to 0.08 e higher than VASP's, and no other element's differed by more."}, "notes": ["A Bader charge is not an oxidation state: in a salt it's usually smaller, and in an alloy it also counts how the atoms share the space.", "Our own script averages the atoms' charges, and gives any maximum of the density on a bond between two like atoms of a non-metal or metalloid to those atoms.", "The remaining notes are on the crystal's structure and ground state.", "Nd is calculated as trivalent, with its 4f electrons held in the core, so their moment and levels are left out. Its PAW file is pslibrary's, regenerated with an added f projector that was set by agreement with VASP.", "The gap in r²SCAN+rVV10 is usually too narrow, but the 4f levels that are left out, above all Pr's and Tb's, can really lie inside a wide gap, and make the real one narrower still."], "values": {"mean_charges_e": {"Nd": 2.08, "S": -1.24, "Cl": -0.75}, "mean_basin_volumes_Å3": {"Nd": 18.4, "S": 27.4, "Cl": 28.0}}, "structure": {"cell": {"a": 21.81, "b": 6.549, "c": 7.064, "beta": 97.77}, "sites": [["Nd", "4e", 0.0957, 0.0448, 0.2077], ["Nd", "4e", 0.2492, 0.0437, 0.8611], ["Nd", "4e", 0.4006, 0.044, 0.3376], ["S", "4e", 0.1679, 0.1857, 0.5367], ["S", "4e", 0.3264, 0.1858, 0.6001], ["Cl", "4e", 0.0109, 0.2318, 0.9001], ["Cl", "4e", 0.1264, 0.6679, 0.3839], ["Cl", "4e", 0.2552, 0.6357, 0.7297], ["Cl", "4e", 0.3816, 0.6498, 0.4783], ["Cl", "4e", 0.4819, 0.1773, 0.6626]], "relaxed_in": "r²SCAN+rVV10", "starting_structure": "a calculated one from the Materials Project"}, "ground_state": {"method": "r²SCAN+rVV10", "program": "our DFT code", "energy_above_hull_meV_per_atom": 0, "magnetic_order_without_4f_moments": "none"}, "run_times": {"this_property": ["Our DFT code, r²SCAN+rVV10 single point with Bader charges (40 atoms, 50 k-points): 59 s on 16 vCPUs (AMD EPYC)."]}}